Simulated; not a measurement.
{"formula": "HfZrZn2", "space_group": "Fm-3m", "property": "plasma frequency and Fermi velocity", "method": {"name": "r²SCAN", "program": "The DFT code and BoltzTraP2 26.3.1", "known_error": "In our tests on 28 metals, its plasma frequencies missed the measured ones by 13% in the median and were mostly too high, most of all in the magnets Fe and FeSn, at 1.7 and 2.6 times the measured."}, "notes": ["BoltzTraP2 interpolated the bands from 1540 irreducible k-points. The sums over the Fermi surface are at 300 K, without spin–orbit coupling. The plasma frequency is Drude's, unscreened. All electrons are taken to have one mean free path λ, which isn't calculated. Correlations that make electrons heavier are left out."], "values": {"plasma_frequency_eV": 2.27, "rms_fermi_velocity_1e5_m_per_s": 4.47, "resistivity_times_mean_free_path_1e-16_ohm_m2": 43.9}, "structure": {"cell": {"a": 6.602}, "sites": [["Hf", "4a", 0, 0, 0], ["Zr", "4b", 0.5, 0.5, 0.5], ["Zn", "8c", 0.25, 0.25, 0.25]], "relaxed_in": "r²SCAN", "starting_structure": "a calculated one from the Alexandria database"}, "ground_state": {"method": "r²SCAN", "program": "dft", "energy_above_hull_meV_per_atom": 19, "magnetic_order": "none"}, "notes_on_the_results": {"notes": ["On their own k-mesh, these sums have 0.18 states per eV and atom at the Fermi level."]}, "run_times": {"this_property": ["r²SCAN single point with band energies, 8 runs (4 atoms, 9×9×9 k-mesh): from 7 s (bands at 256 k-points) to 17 s (bands at 320 k-points) on 4 vCPUs (Intel Xeon), summing to 90 s.", "r²SCAN single point with band energies (4 atoms, 9×9×9 k-mesh, bands at 1,540 k-points): 15 s on 16 vCPUs (Intel Xeon).", "BoltzTraP2, band interpolation and Boltzmann transport, 5 runs (4 atoms, 4 bands): from 5 s (45 irreducible k-points) to 43 s (1,540 irreducible k-points) on 4 vCPUs (AMD EPYC), summing to 72 s.", "Together these used 15 vCPU-minutes."]}}